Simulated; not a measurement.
{"formula": "ThRuGa2", "space_group": "P2_1/m", "property": "orbital make-up of the electronic states", "method": {"name": "r²SCAN, with Löwdin's projections of the states", "program": "our DFT code", "known_error": "In our tests on 61 crystals, our DFT code and VASP agreed within 0.05 eV on a centre and 1 point on a share nine times in ten, but another choice of orbitals often changes a share by 10 to 60% of itself, and typically moves a centre by 0.1 eV, or by 0.3 for an early metal's d and 0.7 for a metal's p."}, "notes": ["Our DFT code projects the states on free atoms' orbitals, made orthogonal by Löwdin's method, and our own script averages over energy, so counts and shares are approximate.", "A shell's centre is the mean energy of the middle 80% of its filled states, over all its element's atoms, and its marks are the means around their 10% and 90% points. Its count includes its share of the bonds, so a formally empty shell has one too.", "Energies are from the Fermi level, and states are counted down to −12 eV, or −17 for Th 6d, Ga 4s and Ga 4p. A shell may have gaps between its marks, so its centre is a mean and needn't be a level. Weight in a distant band can pull a mark far out, and the centre too.", "Densities of states are of both spins, and are converged to about 5%, except beside narrow peaks and in dips. Those at the Fermi level are averaged over about 0.1 eV, so beside a steep edge they take in its tail.", "The rest of the states lies in shells that aren't named, such as most elements' outer s, or in no orbital, as between the atoms. Most metals' empty p shells aren't projected on, so their neighbours' counts and shares take in part of that weight.", "The d shell of Th is wide enough to take in part of the neighbours' states, so its weight in the filled states and at the Fermi level can be too high.", "The f shell of Th is empty in the free atom, so its count is mixed in from other states, and its weight in the filled states and at the Fermi level depends much on the projection.", "These states are calculated without spin–orbit coupling, which would split Th 5f and Th 6d."], "values": {"filled_shells": {"Th 6d": {"electrons_per_atom": 2.7, "centre_eV": -3.19, "lower_mark_eV": -7.2, "upper_mark_eV": -0.8}, "Th 5f": {"electrons_per_atom": 0.7, "centre_eV": -1.87, "lower_mark_eV": -4.2, "upper_mark_eV": -0.4}, "Ru 4d": {"electrons_per_atom": 7.3, "centre_eV": -2.51, "lower_mark_eV": -4.4, "upper_mark_eV": -1.0}, "Ga 4s": {"electrons_per_atom": 1.0, "centre_eV": -7.02, "lower_mark_eV": -8.8, "upper_mark_eV": -3.2}, "Ga 4p": {"electrons_per_atom": 2.0, "centre_eV": -3.14, "lower_mark_eV": -6.9, "upper_mark_eV": -0.9}}, "states_at_the_fermi_level_per_eV_per_atom": 0.41, "mean_states_per_eV_per_atom_in_ranges_from_the_fermi_level": {"−1.5 to 0 eV": 0.57, "−0.3 to 0 eV": 0.43, "0 to 0.3 eV": 0.4, "0 to 1.5 eV": 0.59}, "shares_at_the_fermi_level_percent": {"Th 6d": 26, "Ru 4d": 26, "Ga 4p": 23, "Th 5f": 10, "Ga 4s": 7, "the rest": 9}, "states_at_the_fermi_level_per_eV_per_atom_of_its_element": {"Th 6d": 0.43, "Th 5f": 0.17, "Ru 4d": 0.42, "Ga 4s": 0.053, "Ga 4p": 0.19}}, "structure": {"cell": {"a": 4.38, "b": 7.067, "c": 5.21, "beta": 107.6}, "sites": [["Th", "2e", 0.0436, 0.25, 0.1537], ["Ru", "2e", 0.8623, 0.25, 0.6057], ["Ga", "4f", 0.3986, 0.0564, 0.718]], "relaxed_in": "r²SCAN", "starting_structure": "a calculated one from the Open Quantum Materials Database"}, "ground_state": {"method": "r²SCAN", "program": "our DFT code", "energy_above_hull_meV_per_atom": 13, "magnetic_order": "none"}, "notes_on_the_results": {"notes": ["Within 1.5 eV of the Fermi level the density of states, per eV and atom and averaged over about 0.1 eV, is highest (0.93) at −1.30 eV. Within 1.5 eV of the Fermi level it is lowest (0.38) at +0.10 eV."]}, "run_times": {"this_property": ["Our DFT code, r²SCAN single point with density of states (8 atoms, 315 k-points, 2,080-point k-mesh for the density of states): 69 s on 16 vCPUs (Intel Xeon)."]}}